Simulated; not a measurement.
{"formula": "SrMnSn", "space_group": "P4/nmm", "property": "lattice thermal conductivity", "of": {"temperature_K": 300}, "method": {"name": "the phonons' Boltzmann equation with three-phonon, four-phonon and isotope scattering but none by spins, and wave-like tunnelling between branches, on forces from r²SCAN", "program": "The DFT code, phono3py 4.13 and FourPhonon 1.3, with our own scripts for the force constants", "known_error": "In our test of r²SCAN near 300 K on 44 crystals that are bonded in three dimensions, it lay typically 13% above single crystals' measured values and 50% above polycrystals', and one in ten was off by a factor of 2. None of those was a metal or a magnet, or held hydrogen."}, "notes": ["The conductivity is a mean over directions, for the perfect lattice as it is at 0 K, whether or not that survives to this temperature.", "The force constants were fitted to the forces in 54 randomly displaced supercells, without the long-range forces of Born charges, for which the crystal's gap in r²SCAN is too narrow.", "The forces are those of the antiferromagnetic state that was calculated, at 0 K. Heat that the spins carry is left out, and so is their scattering of phonons. That scattering would lower the lattice's part, above all where the spins are disordered. In our test at 300 K, MnF₂, MnO and MnTe, and NiO and Fe₂O₃ with a U, came out at 0.7 to 1.4 times their measured conductivities, but Cr₂O₃ at 3.4 times.", "The strongest bonds set the cubic forces' share, which says little of a loosely held atom.", "The carriers' medians are weighted by the heat that each mode carries, and that of the free path needn't be the product of the other two. These medians follow whichever modes still carry the heat, so more scattering can raise them.", "Branches are counted from the lowest at each wavevector.", "The phonons' mesh has 2,025 wavevectors, and a listed mode's share of the heat is that of all its equivalent wavevectors together. The modes nearest Γ also stand for the longer waves that the mesh misses, so their shares, and those of the lowest frequencies, depend on the mesh.", "Tunnelling between branches is in the conductivity, and is left out of the shares of the heat and of the medians.", "The grains' walls are taken to scatter every phonon. The values by axis within one grain have the bulk crystal's tunnelling.", "The heat capacity and the diffusivity too are the vibrations' alone.", "Wavevectors q are in the reciprocal axes of the conventional cell.", "The values leave out spin–orbit coupling.", "The remaining notes are on the crystal's structure and ground state.", "The ground state's two gaps alone don't show whether spin–orbit coupling has inverted the bands.", "r²SCAN can choose the wrong magnetic order, or give one to a crystal that really has none."], "caution": "Some of these results are doubtful; see the notes after them.", "values": {"conductivity_W_per_m_K": 4.0, "conductivity_by_axis_W_per_m_K": {"a": 4.7, "b": 4.7, "c": 2.6}, "isotopically_pure_conductivity_W_per_m_K": 4.1, "conductivity_in_100_nm_grains_W_per_m_K": 2.8, "conductivity_by_axis_within_one_100_nm_grain_W_per_m_K": {"a": 3.4, "b": 3.4, "c": 1.7}, "frequency_below_which_heat_is_carried_in_100_nm_grains_cm-1": {"50%": 61, "90%": 116}, "percent_of_heat_by_the_lowest_three_branches_in_100_nm_grains": 61, "lattice_thermal_diffusivity_mm2_per_s": 2.8, "isochoric_heat_capacity_MJ_per_m3_K": 1.43, "heat_carriers": {"median_free_path_nm": 27, "median_speed_km_per_s": 1.9, "median_lifetime_ps": 14, "percent_of_heat_capacity_that_carries_half_the_heat": 2.3}, "frequency_below_which_heat_is_carried_cm-1": {"50%": 51, "90%": 112}, "percent_of_heat_by_frequency_cm-1": {"0 to 20": 10, "20 to 40": 26, "40 to 60": 25, "60 to 80": 10, "80 to 100": 11, "100 to 120": 13, "120 to 140": 4, "over 140": 1}, "percent_of_heat_by_branch": {"1": 23, "2": 22, "3": 25, "4": 3, "5": 4, "6": 4, "7 to 18": 19}, "modes_that_carry_the_most_heat": [{"branch": 3, "at": "q = (1/15, 0, 1/9)", "equivalent_wavevectors": 8, "frequency_cm-1": 27, "speed_km_per_s": 3.9, "lifetime_ps": 58, "percent_of_heat": 3.4}, {"branch": 1, "at": "q = (1/15, 0, 0)", "equivalent_wavevectors": 4, "frequency_cm-1": 12, "speed_km_per_s": 2.4, "lifetime_ps": 170, "percent_of_heat": 2.3}, {"branch": 3, "at": "q = (1/15, 0, 0)", "equivalent_wavevectors": 4, "frequency_cm-1": 20, "speed_km_per_s": 4.2, "lifetime_ps": 58, "percent_of_heat": 2.3}, {"branch": 3, "at": "q = (1/15, 1/15, 1/9)", "equivalent_wavevectors": 8, "frequency_cm-1": 33, "speed_km_per_s": 3.7, "lifetime_ps": 29, "percent_of_heat": 1.4}, {"branch": 3, "at": "q = (2/15, 1/15, 1/9)", "equivalent_wavevectors": 16, "frequency_cm-1": 46, "speed_km_per_s": 3.5, "lifetime_ps": 18, "percent_of_heat": 1.3}, {"branch": 2, "at": "q = (1/15, 1/15, 1/9)", "equivalent_wavevectors": 8, "frequency_cm-1": 22, "speed_km_per_s": 2.6, "lifetime_ps": 54, "percent_of_heat": 1.3}, {"branch": 2, "at": "q = (2/15, 1/15, 1/9)", "equivalent_wavevectors": 16, "frequency_cm-1": 30, "speed_km_per_s": 2.5, "lifetime_ps": 32, "percent_of_heat": 1.1}, {"branch": 2, "at": "q = (0, 0, 1/9)", "equivalent_wavevectors": 2, "frequency_cm-1": 11, "speed_km_per_s": 2.3, "lifetime_ps": 180, "percent_of_heat": 1.1}], "heat_capacity_weighted_anharmonic_linewidth_percent_of_frequency": 0.93, "cubic_forces_at_classical_thermal_displacements_percent_of_harmonic": 20, "four_phonon_percent_of_heat_carrying_phonons_scattering": 8, "tunnelling_percent_of_conductivity": 2}, "structure": {"origin_choice": 2, "cell": {"a": 4.675, "c": 7.704}, "sites": [["Sr", "2c", 0.25, 0.25, 0.3255], ["Mn", "2a", 0.75, 0.25, 0], ["Sn", "2c", 0.25, 0.25, 0.7891]], "relaxed_in": "r²SCAN", "starting_structure": "a measured one from the Crystallography Open Database"}, "ground_state": {"method": "r²SCAN", "program": "dft", "energy_above_hull_meV_per_atom": 0, "magnetic_order": "antiferromagnetic"}, "notes_on_the_results": {"notes": ["The conductivity would be 10% higher without four-phonon scattering, and 1% lower in the relaxation-time approximation.", "Our own correction for the longest sound waves, which phono3py's mesh samples poorly, gives 8% of the conductivity.", "By the fitted force constants, the lowest optical mode at Γ is 74 cm⁻¹, moving the atoms mostly perpendicular to c, with 66% of its kinetic energy on Sn, 19% on Mn and 15% on Sr; and the lowest mode of the waves that double the cell, at Z, is 37 cm⁻¹, moving the atoms mostly perpendicular to c, with 51% of its kinetic energy on Sn, 25% on Sr and 24% on Mn. Under 40 cm⁻¹ the fit can be off by tens of cm⁻¹, and can hide a weak instability.", "A separate calculation of its harmonic spectrum, by frozen waves, found no imaginary mode at its own wavevectors.", "The remaining notes are on the crystal's structure and ground state.", "Calculated moments can open a gap as narrow as this crystal's in one that is really a metal, as r²SCAN's do in TaSe₂, though a real gap may also be wider."]}, "run_times": {"this_property": ["Drawing of randomly displaced supercells: 1 s on 4 vCPUs (AMD EPYC).", "r²SCAN single point, 58 runs (spin-polarised): from 52 s (36 atoms, 24 k-points) to 6.1 min (60 atoms, 48 k-points) on 16 vCPUs (AMD EPYC), summing to 1.8 h.", "phono3py and FourPhonon, phonon Boltzmann transport with three-phonon scattering and randomly sampled four-phonon processes, after a fit of force constants to given forces (6 atoms, 2,025 three-phonon q-points): 3.8 min on 16 vCPUs (Intel Xeon).", "Together these used 31 vCPU-hours."]}}